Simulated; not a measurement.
{"formula": "C14H14N2NiO5S2", "space_group": "P-1", "property": "electric field gradients and quadrupole couplings", "method": {"name": "r²SCAN+rVV10", "program": "our DFT code", "known_error": "In our tests on 74 crystals, none a known magnet or with a U, 83 quadrupole couplings lay typically 10% from the measured ones, but small ones can be far off, and in four salts with nearly degenerate d orbitals Fe's Mössbauer splittings were mostly 1.6 to 3 times too large."}, "notes": ["The gradients are for atoms at rest. Vzz is the tensor's principal value of largest size. A coupling is the size of eQVzz/h, for the isotope's tabulated quadrupole moment Q (Stone, IAEA, INDC(NDS)-0833, 2021). A site's number counts its element's sites in the structure's order.", "The gradient at Ni is less sure than the known error says. In our repeats of gradients over 0.3 × 10²¹ V/m² that passed our other checks, our DFT code's and VASP's sizes differed by over a quarter at 17 of 48 sites of Ni and 12 of 44 of Ir, against 4% of all others.", "The gradients are those of the magnetic state, whose order, uneven filling of the orbitals or slight distortion can give a site a gradient or an asymmetry that the structure's symmetry forbids. Where it makes a site's atoms differ, the largest is given. An NQR line leaves out the hyperfine field of that order, which would split it.", "Our tests had no ²H, and no ¹⁴N in a molecule. Where water or a CH₃, NH₃ or NH₄ group turns, a measured coupling is an average, and can be far smaller.", "The remaining notes are on the crystal's structure and ground state.", "Without a U, the gap in r²SCAN+rVV10 of a compound with moments on an open d shell can be several times too narrow.", "r²SCAN+rVV10 can choose the wrong magnetic order, or give one to a crystal that really has none."], "caution": "Some of these results are doubtful; see the notes after them.", "structure": {"cell": {"a": 8.06, "b": 10.137, "c": 10.72, "alpha": 67.05, "beta": 70.96, "gamma": 86.67}, "sites": [["N", "2i", 0.1166, 0.1223, 0.1663], ["N", "2i", 0.1347, 0.5484, 0.7286], ["H", "2i", 0.0817, 0.5086, 0.308], ["H", "2i", 0.0548, 0.3048, 0.6106], ["H", "2i", 0.12, 1.0008, 0.3714], ["H", "2i", 0.123, 0.2234, 0.9566], ["H", "2i", 0.1613, 0.0873, 0.6064], ["H", "2i", 0.1864, 0.521, 0.0343], ["H", "2i", 0.2649, 0.8018, 0.3146], ["H", "2i", 0.2615, 0.0331, 0.8806], ["H", "2i", 0.2687, 0.4241, 0.1533], ["H", "2i", 0.3478, 0.0677, 0.4773], ["H", "2i", 0.3697, 0.5856, 0.7548], ["H", "2i", 0.474, 0.9154, 0.8048], ["H", "2i", 0.4821, 0.2649, 0.1615], ["H", "2i", 0.5266, 0.409, 0.6728], ["Ni", "2i", 0.0068, 0.7111, 0.7828], ["C", "2i", 0.0528, 0.4691, 0.6876], ["C", "2i", 0.1309, 0.364, 0.641], ["C", "2i", 0.1558, 0.0047, 0.2634], ["C", "2i", 0.156, 0.1276, 0.0328], ["C", "2i", 0.2198, 0.256, 0.3936], ["C", "2i", 0.2359, 0.8928, 0.231], ["C", "2i", 0.2338, 0.0195, 0.991], ["C", "2i", 0.2597, 0.7758, 0.8356], ["C", "2i", 0.2784, 0.8989, 0.091], ["C", "2i", 0.2755, 0.1469, 0.5154], ["C", "2i", 0.3013, 0.5217, 0.7238], ["C", "2i", 0.3056, 0.3381, 0.6341], ["C", "2i", 0.3906, 0.4202, 0.6774], ["C", "2i", 0.4184, 0.8047, 0.87], ["O", "2i", 0.072, 0.221, 0.3923], ["O", "2i", 0.1357, 0.6835, 0.9314], ["O", "2i", 0.2161, 0.4226, 0.0822], ["O", "2i", 0.2577, 0.8384, 0.7098], ["O", "2i", 0.3206, 0.3645, 0.3041], ["S", "2i", 0.3878, 0.7578, 0.0561], ["S", "2i", 0.4257, 0.2145, 0.5727]], "relaxed_in": "r²SCAN+rVV10", "starting_structure": "a measured one from the Crystallography Open Database"}, "values": {"sites": {"N1": {"Vzz_1e21_V_per_m2": -6.38, "asymmetry": 0.03, "Vzz_axis": "at 58° to its shortest bond (to C)", "isotope": "14N", "quadrupole_coupling_size_MHz": 3.15, "highest_NQR_line_MHz": 2.39}, "N2": {"Vzz_1e21_V_per_m2": -6.1, "asymmetry": 0.0, "Vzz_axis": "at 58° to its shortest bond (to C)", "isotope": "14N", "quadrupole_coupling_size_MHz": 3.02, "highest_NQR_line_MHz": 2.27}, "H1": {"Vzz_1e21_V_per_m2": 2.73, "asymmetry": 0.08, "isotope": "2H", "quadrupole_coupling_size_MHz": 0.188, "highest_NQR_line_MHz": 0.145}, "H2": {"Vzz_1e21_V_per_m2": 2.89, "asymmetry": 0.09, "isotope": "2H", "quadrupole_coupling_size_MHz": 0.199, "highest_NQR_line_MHz": 0.154}, "H3": {"Vzz_1e21_V_per_m2": 2.76, "asymmetry": 0.05, "isotope": "2H", "quadrupole_coupling_size_MHz": 0.191, "highest_NQR_line_MHz": 0.146}, "H4": {"Vzz_1e21_V_per_m2": 2.8, "asymmetry": 0.07, "isotope": "2H", "quadrupole_coupling_size_MHz": 0.193, "highest_NQR_line_MHz": 0.149}, "H5": {"Vzz_1e21_V_per_m2": 2.79, "asymmetry": 0.05, "isotope": "2H", "quadrupole_coupling_size_MHz": 0.193, "highest_NQR_line_MHz": 0.147}, "H6": {"Vzz_1e21_V_per_m2": 3.25, "asymmetry": 0.09, "isotope": "2H", "quadrupole_coupling_size_MHz": 0.225, "highest_NQR_line_MHz": 0.173}, "H7": {"Vzz_1e21_V_per_m2": 2.87, "asymmetry": 0.07, "isotope": "2H", "quadrupole_coupling_size_MHz": 0.198, "highest_NQR_line_MHz": 0.152}, "H8": {"Vzz_1e21_V_per_m2": 2.85, "asymmetry": 0.09, "isotope": "2H", "quadrupole_coupling_size_MHz": 0.197, "highest_NQR_line_MHz": 0.152}, "H9": {"Vzz_1e21_V_per_m2": 2.96, "asymmetry": 0.1, "isotope": "2H", "quadrupole_coupling_size_MHz": 0.205, "highest_NQR_line_MHz": 0.159}, "H10": {"Vzz_1e21_V_per_m2": 2.73, "asymmetry": 0.06, "isotope": "2H", "quadrupole_coupling_size_MHz": 0.188, "highest_NQR_line_MHz": 0.144}, "H11": {"Vzz_1e21_V_per_m2": 2.89, "asymmetry": 0.08, "isotope": "2H", "quadrupole_coupling_size_MHz": 0.2, "highest_NQR_line_MHz": 0.154}, "H12": {"Vzz_1e21_V_per_m2": 2.71, "asymmetry": 0.03, "isotope": "2H", "quadrupole_coupling_size_MHz": 0.187, "highest_NQR_line_MHz": 0.142}, "H13": {"Vzz_1e21_V_per_m2": 2.6, "asymmetry": 0.03, "isotope": "2H", "quadrupole_coupling_size_MHz": 0.18, "highest_NQR_line_MHz": 0.136}, "H14": {"Vzz_1e21_V_per_m2": 2.9, "asymmetry": 0.07, "isotope": "2H", "quadrupole_coupling_size_MHz": 0.2, "highest_NQR_line_MHz": 0.154}, "Ni": {"Vzz_1e21_V_per_m2": -5.44, "asymmetry": 0.59, "isotope": "61Ni", "quadrupole_coupling_size_MHz": 21.3, "highest_NQR_line_MHz": 11.3}, "C1": {"Vzz_1e21_V_per_m2": 3.1, "asymmetry": 0.76}, "C2": {"Vzz_1e21_V_per_m2": 2.06, "asymmetry": 0.27}, "C3": {"Vzz_1e21_V_per_m2": 3.1, "asymmetry": 0.81}, "C4": {"Vzz_1e21_V_per_m2": 3.24, "asymmetry": 0.73}, "C5": {"Vzz_1e21_V_per_m2": 3.65, "asymmetry": 0.27}, "C6": {"Vzz_1e21_V_per_m2": 2.12, "asymmetry": 0.26}, "C7": {"Vzz_1e21_V_per_m2": 2.12, "asymmetry": 0.27}, "C8": {"Vzz_1e21_V_per_m2": 3.66, "asymmetry": 0.3}, "C9": {"Vzz_1e21_V_per_m2": -2.84, "asymmetry": 0.95}, "C10": {"Vzz_1e21_V_per_m2": 2.58, "asymmetry": 0.18}, "C11": {"Vzz_1e21_V_per_m2": 3.27, "asymmetry": 0.78}, "C12": {"Vzz_1e21_V_per_m2": -2.87, "asymmetry": 0.89}, "C13": {"Vzz_1e21_V_per_m2": 2.21, "asymmetry": 0.23}, "C14": {"Vzz_1e21_V_per_m2": 2.5, "asymmetry": 0.38}, "O1": {"Vzz_1e21_V_per_m2": -11.3, "asymmetry": 0.83, "isotope": "17O", "quadrupole_coupling_size_MHz": 7.01, "highest_NQR_line_MHz": 1.91}, "O2": {"Vzz_1e21_V_per_m2": -9.36, "asymmetry": 0.99, "isotope": "17O", "quadrupole_coupling_size_MHz": 5.79, "highest_NQR_line_MHz": 1.54}, "O3": {"Vzz_1e21_V_per_m2": -10.7, "asymmetry": 0.89, "isotope": "17O", "quadrupole_coupling_size_MHz": 6.63, "highest_NQR_line_MHz": 1.78}, "O4": {"Vzz_1e21_V_per_m2": -10.4, "asymmetry": 0.59, "isotope": "17O", "quadrupole_coupling_size_MHz": 6.46, "highest_NQR_line_MHz": 1.83}, "O5": {"Vzz_1e21_V_per_m2": -13.0, "asymmetry": 0.44, "isotope": "17O", "quadrupole_coupling_size_MHz": 8.04, "highest_NQR_line_MHz": 2.33}, "S1": {"Vzz_1e21_V_per_m2": -22.6, "asymmetry": 0.82, "isotope": "33S", "quadrupole_coupling_size_MHz": 37.9, "highest_NQR_line_MHz": 21.0}, "S2": {"Vzz_1e21_V_per_m2": -22.3, "asymmetry": 0.82, "isotope": "33S", "quadrupole_coupling_size_MHz": 37.4, "highest_NQR_line_MHz": 20.6}}}, "ground_state": {"method": "r²SCAN+rVV10", "program": "our DFT code", "energy_above_hull_meV_per_atom": 205, "magnetic_order": "antiferromagnetic", "kind_of_order_is_decided_in_this_method": false}, "notes_on_the_results": {"notes": ["By Löwdin's projections, N1's p orbital along the axis of Vzz holds 1.55 electrons, and the two across it 1.20 each on average; N2's p orbital along the axis of Vzz holds 1.55 electrons, and the two across it 1.20 each on average. These counts move charge from anions to cations, so they compare only between sites with like neighbours, and to about 0.03 electron. In our tests such counts followed large changes of a gradient, but not always those of about 10%.", "Where the asymmetry is near 1, Vzz's sign and axis say little.", "The remaining notes are on the crystal's structure and ground state.", "The magnetic order is undecided, since the lowest states are too close to rank with confidence."]}, "run_times": {"this_property": ["Our DFT code, r²SCAN+rVV10 single point with electric field gradients (76 atoms, 60 k-points, spin-polarised): 3.9 min on 16 vCPUs (AMD EPYC).", "Our DFT code, r²SCAN+rVV10 single point (76 atoms, 60 k-points, spin-polarised): 4.7 min on 16 vCPUs (AMD EPYC).", "Together these used 2.3 vCPU-hours."]}}